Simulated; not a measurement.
{"formula": "CaPaV2O8", "space_group": "I-4m2", "property": "plasma frequency and Fermi velocity", "method": {"name": "r²SCAN", "program": "The DFT code and BoltzTraP2 26.3.1", "known_error": "In our tests on 28 metals, its plasma frequencies missed the measured ones by 13% in the median and were mostly too high, most of all in the magnets Fe and FeSn, at 1.7 and 2.6 times the measured."}, "notes": ["BoltzTraP2 interpolated the bands from 349 irreducible k-points. The sums over the Fermi surface are at 300 K, without spin–orbit coupling. The plasma frequency is Drude's, unscreened. All electrons are taken to have one mean free path λ, which isn't calculated. Correlations that make electrons heavier are left out.", "In reality an actinide's 5f bands are much changed by spin–orbit coupling and by correlation, which are left out, so these figures are only a rough guide wherever those bands reach the Fermi level.", "These are the figures of the magnetic order that is given, and can change much with that order.", "The remaining notes are on the crystal's structure and ground state.", "Few compounds of Pa have been made, so a missing competing phase is likelier than usual.", "Without a U, r²SCAN can turn an insulating oxide or halide with moments into a metal.", "r²SCAN can give a metal moments that are too large, or that the real one lacks, and can choose the wrong order."], "caution": "The crystal's structure or ground state is in some doubt; see the notes after the results.", "values": {"plasma_frequency_eV": 0.69, "rms_fermi_velocity_1e5_m_per_s": 0.91, "resistivity_times_mean_free_path_1e-16_ohm_m2": 106, "lowest_plasma_frequency_eV": 0.68, "highest_plasma_frequency_eV": 0.7, "resistivity_times_mean_free_path_along_best_axis_1e-16_ohm_m2": 98.0, "resistivity_times_mean_free_path_along_worst_axis_1e-16_ohm_m2": 110, "spin_polarisation_of_current_percent": 100}, "structure": {"cell": {"a": 7.126, "c": 6.385}, "sites": [["Ca", "2a", 0, 0, 0], ["Pa", "2c", 0, 0.5, 0.25], ["V", "2b", 0, 0, 0.5], ["V", "2d", 0, 0.5, 0.75], ["O", "8i", 0.1957, 0, 0.6677], ["O", "8i", 0.3204, 0, 0.0731]], "relaxed_in": "r²SCAN", "starting_structure": "a calculated one from the Alexandria database"}, "ground_state": {"method": "r²SCAN", "program": "dft", "energy_above_hull_meV_per_atom": 22, "magnetic_order": "ferromagnetic"}, "notes_on_the_results": {"notes": ["The plasma frequency is 0.70 eV in the ab plane and 0.68 along c, with a root mean square of 0.69.", "The resistivity times λ is 110 × 10⁻¹⁶ Ω m² in the ab plane and 98.0 along c, with a harmonic mean of 106.", "The mean plasma frequency is 0.69 eV for the majority spin and 0.00 eV for the minority spin, which add in squares. In these sums the two spins have 0.30 and 0.00 states per eV and atom. With one relaxation time, the current's spin polarisation is 100%, in favour of the majority spin.", "The remaining notes are on the crystal's structure and ground state.", "The V ions lie on a symmetry axis and, by a rough count from the net moment, may have their d level partly filled, and no run started from a Jahn–Teller distortion that alternates from ion to ion. So r²SCAN could have missed a gap that needs such a distortion, or an order of the orbitals or charges.", "The ground state's Fermi level lies about 0.3 eV above a gap of about 2.9 eV, with 1 electron between them for every 12 atoms."]}, "run_times": {"this_property": ["r²SCAN single point with band energies, 5 runs (12 atoms, 576 k-points, spin-polarised): from 29 s (bands at 59 k-points) to 68 s (bands at 320 k-points) on 16 vCPUs (Intel Xeon), summing to 4.1 min.", "BoltzTraP2, band interpolation and Boltzmann transport, 3 runs (12 atoms, 5 bands): from 4 s (59 irreducible k-points) to 5 s (349 irreducible k-points) on 4 vCPUs (AMD EPYC), summing to 13 s.", "Together these used 67 vCPU-minutes."]}}